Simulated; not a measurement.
{"formula": "K3Au3Sb2", "space_group": "R-3m", "property": "point defect", "of": {"defect": "K on Au's site"}, "method": {"name": "r²SCAN+rVV10 supercell at one k-point, searched from several starting structures in PBEsol, corrected for its size, and set against HSE06's band edges", "program": "VASP 6.6.1, with our DFT code for the band edges and the permittivity, and pydefect 0.10.1 for the correction"}, "notes": ["Charges from +2 to −2 were calculated, in a supercell of 48 atoms whose images lie 11.8 Å apart. There, at one mean-value k-point, away from Γ, VASP relaxed 14 defect structures with PBEsol, and then, with r²SCAN+rVV10, the best at each charge that the defect held. A relaxation stops, often at its first step in the second functional, once it is predicted to gain under 4 meV more in the first or 8 meV in the second, and that gain is counted. One that runs out of steps may have up to 50 meV left. The size correction (after Kumagai and Oba) uses a static permittivity of 14.5 to 17.2 by axis.", "An electron that might trap itself beside it wasn't sought. Only the nearest neighbours are listed, so longer bonds may be left out.", "The remaining notes are on the crystal's structure and ground state.", "Without spin–orbit coupling, a narrow gap in r²SCAN+rVV10 of a compound of Sb, Te, Hg or Tl can be too wide as well as too narrow.", "With spin–orbit coupling a gap in r²SCAN+rVV10 is usually too narrow, so it needn't be nearer the real one than the gap without."], "caution": "Some of these results are doubtful; see the notes after them.", "values": {"host_band_gap_eV": 1.39, "stable_charges": [1, 0], "transition_levels": [{"charges": "+1/0", "above_valence_band_eV": 0.16, "below_conduction_band_eV": 1.23}], "formation_energy_with_fermi_level_at_valence_band_top_eV": {"+1": 1.23, "0": 1.39}, "formation_energy_with_fermi_level_in_mid_gap_eV": 1.39, "growth_for_these_energies": {"favours_the_defect": "most", "chemical_potentials_from_elements_at_0_K_eV": {"K": -0.71, "Au": -0.1}, "in_equilibrium_with": ["solid K₂AuSb from the Materials Project"]}, "opposite_growth": {"chemical_potentials_from_elements_at_0_K_eV": {"K": -1.17, "Au": -0.01}, "in_equilibrium_with": ["solid KAu₅ from the Materials Project", "solid K₂Au₃Sb₂ (structure by analogy)"], "adds_to_formation_energy_eV": 0.55}, "unpaired_electrons": {"+1": 1, "0": 0}}, "structure": {"cell": {"a": 6.154, "c": 21.542}, "sites": [["K", "3a", 0, 0, 0], ["K", "6c", 0, 0, 0.4204], ["Au", "9d", 0.5, 0, 0.5], ["Sb", "6c", 0, 0, 0.2599]], "relaxed_in": "r²SCAN+rVV10", "starting_structure": "a measured one from the Crystallography Open Database"}, "ground_state": {"method": "r²SCAN+rVV10", "program": "our DFT code", "energy_above_hull_meV_per_atom": 0, "magnetic_order": "none"}, "notes_on_the_results": {"notes": ["Aligned by the mean electrostatic potential, HSE06's valence-band top lies 0.21 eV below r²SCAN+rVV10's, and its conduction-band bottom 0.06 eV above r²SCAN+rVV10's, whose gap is 1.12 eV with the supercell's settings. These values leave out spin–orbit coupling, which narrows the ground state's gap by 0.31 eV. Unless it is said below, a deep level stays put while those edges move, so its depth changes by that edge's shift.", "At a charge of +1 the hole has a wide orbital made of the band's own states, so that hole's energy is counted from the valence-band top, and moves with it from r²SCAN to HSE06.", "At a charge of 0, it has 2 Sb at 3.16 Å, 4 Au at 3.18 to 3.24 Å and 4 K at 3.57 to 3.61 Å, where Au had 2 Sb at 2.68 Å, 4 Au at 3.08 Å and 4 K at 3.52 Å. At a charge of +1, with one unpaired electron and 43% of the atoms' spin on two Sb, it has 2 Sb at 3.17 Å, 4 Au at 3.24 to 3.28 Å and 4 K at 3.62 Å, where Au had 2 Sb at 2.68 Å, 4 Au at 3.08 Å and 4 K at 3.52 Å.", "The following capture's numbers are only for information, and aren't settled, since a carrier has a wide orbital, which so small a cell confines. At a charge of +1 the defect can capture an electron from the conduction-band bottom, which frees 1.23 eV. The atoms then move, by 3.2 amu^½ Å in mass-weighted distance, and give 0.11 eV to phonons, so the emission peaks at 1.12 eV. Of that relaxation, 0.06 eV is the correction for the cell's size, mostly for the ions' polarisation beyond it. The motion and its forces are only those within the cell. They relax too little within the cell for the phonons' energy to be told from noise, but by a classical estimate the band is 0.18 eV wide at half its height at 300 K. As it came, that energy is 12 meV, for a Huang–Rhys factor of 9.5, which is only for information. The two states' parabolas cross 2.7 eV up, which is the classical barrier to capture without light. Any error in HSE06's gap passes into these energies.", "The supercell's shape and volume were held, and the strain around this K reaches its images, so the formation energies may be too high or too low."], "on_the_method": {"known_error": "This sort of defect wasn't checked systematically, but donors' levels deeper than 0.1 eV were 0.4 eV from measured ones on average, and anion vacancies' 0.6 eV; formation energies were 0.5 eV off for Schottky and Frenkel pairs, nearly all in halides, and a like calculation of neutral oxygen vacancies was 0.8 eV off."}}, "run_times": {"this_property": ["Our DFT code, r²SCAN single point, 2 runs (8 atoms): 7 s (50 k-points) and 10 s (196 k-points) on 4 vCPUs (AMD EPYC).", "Our DFT code, r²SCAN single point with band energies, 2 runs (8 atoms, 50 k-points): 9 s (bands at 26 k-points) and 13 s (bands at 48 k-points) on 4 vCPUs (AMD EPYC).", "Our DFT code, HSE06 single point with band energies (8 atoms, 108 k-points, bands at 2 k-points): 86 s on 16 vCPUs (Intel Xeon).", "Our DFT code, r²SCAN single point with band energies (8 atoms, 108 k-points, bands at 4 k-points): 8 s on 4 vCPUs (Intel Xeon).", "Our DFT code, r²SCAN DFPT Γ-point phonons, permittivity and Born charges with their ground state (8 atoms, 108 k-points, 7×7×7 k-mesh for the density and further k-points of its own for the field's response): 2.6 min on 16 vCPUs (Intel Xeon).", "pydefect, finite-size charge corrections, 13 runs: 2 to 3 s each on 4 vCPUs, summing to 33 s.", "Its runs, timed or not, include those on the perfect crystal, and any on an element, but not those behind its hull of competing phases."]}}